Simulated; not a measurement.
{"formula": "Y3CuN", "space_group": "Cmcm", "property": "Bader charges", "method": {"name": "r²SCAN, with Bader's analysis of the density", "program": "our DFT code", "known_error": "In our tests on over 100 crystals, our DFT code's and VASP's mean charges of an element differed by 0.01 e in the median, and by about 0.3 e at most, in perchlorates, where our DFT code's match a calculation with all the electrons."}, "notes": ["Sites are numbered by element in the order of the structure's list, and are given only where an element's atoms differ by 0.05 e or more.", "A Bader charge is not an oxidation state: in a salt it's usually smaller, and in an alloy it also counts how the atoms share the space.", "Our own script averages the atoms' charges, and gives any maximum of the density on a bond between two like atoms of a non-metal or metalloid to those atoms.", "Electrons between the atoms, as in an electride, count as an atom's unless the density has a maximum there.", "The remaining notes are on the crystal's structure and ground state.", "r²SCAN can give a metal moments that are too large, or that the real one lacks, and can choose the wrong order."], "caution": "The crystal's structure or ground state is in some doubt; see the notes after the results.", "structure": {"cell": {"a": 3.539, "b": 12.397, "c": 9.483}, "sites": [["Y", "4c", 0, 0.0652, 0.25], ["Y", "8f", 0, 0.3748, 0.0617], ["Cu", "4c", 0, 0.7498, 0.25], ["N", "4a", 0, 0, 0]], "relaxed_in": "r²SCAN", "starting_structure": "a calculated one from the Alexandria database"}, "values": {"mean_charges_e": {"Y": 1.4, "Cu": -2.15, "N": -2.05}, "charges_of_unlike_sites_e": {"Y1": 1.21, "Y2": 1.49}, "mean_basin_volumes_Å3": {"Y": 18.3, "Cu": 32.4, "N": 16.8}}, "ground_state": {"method": "r²SCAN", "program": "our DFT code", "energy_above_hull_meV_per_atom": 64, "magnetic_order": "ferromagnetic", "kind_of_order_is_decided_in_this_method": false}, "notes_on_the_results": {"notes": ["The remaining notes are on the crystal's structure and ground state.", "The magnetic order is undecided, since a rougher run with opposed spins, which are slight within the atomic spheres, ended near or below parallel spins and wasn't followed up."]}, "run_times": {"this_property": ["Our DFT code, r²SCAN single point with Bader charges (10 atoms, 432 k-points, spin-polarised): 43 s on 16 vCPUs (AMD EPYC)."]}}